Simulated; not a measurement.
{"formula": "Ca3Rh2As4", "space_group": "C2/m", "property": "band gap", "method": {"name": "HSE06, without phonons or spin–orbit coupling", "program": "dft", "known_error": "In our tests HSE06 closed several narrow gaps, of up to 0.3 eV, and an optical one of 0.75 eV. A zero can also be false where the real crystal has a lower symmetry."}, "values": {"band_gap_eV": 0.0}, "structure": {"cell": {"a": 11.179, "b": 4.263, "c": 8.431, "beta": 111.18}, "sites": [["Ca", "2a", 0, 0, 0], ["Ca", "4i", 0.3794, 0, 0.2945], ["Rh", "4i", 0.3051, 0, 0.623], ["As", "4i", 0.0952, 0, 0.3895], ["As", "4i", 0.2949, 0, 0.9113]], "relaxed_in": "r²SCAN", "starting_structure": "a calculated one from the Alexandria database"}, "ground_state": {"method": "r²SCAN", "program": "dft", "energy_above_hull_meV_per_atom": 87, "band_gap_eV": 0.0, "magnetic_order": "none"}, "run_times": {"this_property": ["HSE06 single point with band energies (9 atoms, 100 k-points, bands at 10 k-points): 32 s on 16 vCPUs (AMD EPYC)."]}}